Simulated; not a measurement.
{"formula": "Li3TaO4", "space_group": "P2/c", "property": "large polarons", "method": {"name": "r²SCAN, by Fröhlich's model and Feynman's solution of it, from the band masses, the Born charges and the vibrations at Γ", "program": "dft", "known_error": "In our tests on six simple semiconductors and halides, the electrons' coupling lay within 20% of the value that follows from measurements in five (listed by Devreese, arXiv:cond-mat/0004497) and was half of it in CuCl (whose measured phonon we took from memory), and holes, edges of d or f bands and compounds of Pb, Bi or Po weren't tested."}, "notes": ["Spin–orbit coupling is left out. Where an edge is made of the levels of Ta, other than s levels, it can change that carrier's mass severalfold, and the other values change with the mass.", "Masses are in electron masses, at the polar phonons' energy from each band edge, and α is the Fröhlich coupling. The model leaves out short-range forces, which can trap a carrier whatever its α.", "Here k is in the reciprocal vectors of the cell that is given.", "The remaining notes are on the crystal's structure and ground state.", "A crystal with this formula and space group has been made, but this one began from another, predicted structure, and needn't have the same arrangement of atoms.", "In a wide-gap oxide of Ti, V, Nb, Ta, Mo or W, the gap in r²SCAN is typically 0 to 15% below the measured edge of absorption, by our tests."], "caution": "Some of these results are doubtful; see the notes after them.", "structure": {"cell": {"a": 5.106, "b": 6.03, "c": 5.107, "beta": 108.66}, "sites": [["Li", "2e", 0, 0.082, 0.25], ["Li", "2e", 0, 0.6318, 0.25], ["Li", "2f", 0.5, 0.8753, 0.25], ["Ta", "2f", 0.5, 0.3444, 0.25], ["O", "4g", 0.2569, 0.1366, 0.019], ["O", "4g", 0.276, 0.3921, 0.4997]], "relaxed_in": "r²SCAN", "starting_structure": "a calculated one from the Open Quantum Materials Database"}, "values": {"electron_frohlich_coupling": 3.6, "electron_polaron_binding_meV": 309, "electron_polaron_mass_m_e": 3.5, "hole_frohlich_coupling": null, "hole_polaron_binding_meV": null, "hole_polaron_mass_m_e": null, "mean_longitudinal_polar_phonon_meV": 82}, "ground_state": {"method": "r²SCAN", "program": "dft", "energy_above_hull_meV_per_atom": 0, "magnetic_order": "none"}, "notes_on_the_results": {"notes": ["ε∞ is 3.58 and ε₀ is 18.0, and 1/ε∞ − 1/ε₀, as a mean over directions, is 0.223. The longitudinal polar modes that screen most lie between 55 and 102 meV.", "Electrons, at Γ: the conductivity mass is 1.5, and α uses ⟨√m⟩² = 1.5. Summed over the polar modes, α is 3.60, and with a mean phonon of 82 meV the length √(ħ/2mω) is 5.5 Å. The polaron is bound by 309 meV, and its mass is 3.5. So heavy a carrier, with so short a length, may really be a small polaron, which this model doesn't describe. Another valley at a point near k = (0.43, 0, −0.51), 0.08 eV further from the gap, is left out.", "Holes, at a point near k = (0.08, 0.03, −0.25): the conductivity mass is 2.3, and α uses ⟨√m⟩² = 2.9. Summed over the polar modes, α is 4.93, and with a mean phonon of 82 meV the length √(ħ/2mω) is 4.0 Å. The polaron is bound by 433 meV, and its mass is 27. With the band's anisotropy, the coupling is taken to add to the polaron's mass as α = 6.74 would in a round band. By direction and band, the masses run from about 0.99 to 8.6 or more, so one mass stands for them only roughly. The polaron's mass is unsure, since at so strong a coupling it rises steeply with any error in α, and the carrier may trap itself. None of these numbers for the holes counts as a value, since in r²SCAN another valley at a point near k = (0, 0.26, 0), or a flat stretch of the band, lies within 0.05 eV of their edge, and the model leaves that out."]}, "run_times": {"this_property": ["r²SCAN DFPT Γ-point phonons, permittivity and Born charges with their ground state (16 atoms, 60 k-points, further k-points of its own for the field's response): 23 s on 16 vCPUs (AMD EPYC).", "r²SCAN single point with band energies, 2 runs (16 atoms, 60 k-points): 8 s (bands at 105 k-points) and 16 s (bands at 393 k-points) on 16 vCPUs (AMD EPYC).", "r²SCAN single point with band energies, 7 runs (16 atoms, 60 k-points): from 7 s (bands at 1 k-point) to 11 s (bands at 10 k-points) on 4 vCPUs (AMD EPYC), summing to 62 s.", "Together these used 17 vCPU-minutes."]}}